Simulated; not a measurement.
{"material": "amorphous C₅₂Si₂₄H₁₉O₅ at 2.405 g/cm³", "nominal_atomic_percent": {"C": 52.0, "H": 19.0, "O": 5.0, "Si": 24.0}, "how_its_cells_were_made": "Learned potentials (NEPs) cooled 6 melts of about 116 atoms (starting temperature 3800 to 4000 K) at 8.3 to 33 K/ps, at the stated density. Of several coolings of each, the amorphous one of lowest energy was annealed by the learned potential PET-MAD. The amorphous ones were 3 from NEP89 and 3 from the NEP fitted to PBEsol. VASP, in r²SCAN+rVV10 without spin, then relaxed each glass's atoms at 0 K. Springs hindered gas molecules from forming while it was hot, and O from bonding to C or H. The density is an input. So fast a quench leaves far more dangling bonds than a real film has, and the composition may really crystallise or unmix.", "cell": "Number 6 of 6. One cell's values scatter about the glass's.", "atoms_in_the_cell": {"C": 61, "H": 22, "O": 6, "Si": 28}, "structure": {"method": "A learned potential's quench, last relaxed in r²SCAN+rVV10 by our DFT code.", "cubic_cell_side_angstrom": 10.417, "positions_angstrom": {"C": [[5.77, 5.68, 10.05], [1.86, 5.75, 4.39], [9.87, 1.06, 4.38], [9.36, 7.74, 9.29], [4.1, 1.2, 6.57], [0.47, 8.4, 4.02], [4.65, 10.35, 1.38], [2.79, 8.11, 5.71], [4.74, 4.43, 5.88], [1.75, 8.15, 6.7], [7.18, 6.44, 3.65], [4.65, 9.32, 0.3], [6.07, 6.25, 4.82], [2.92, 8.88, 2.53], [0.92, 2.88, 3.64], [0.09, 2.42, 4.86], [1.04, 5.45, 7.45], [9.28, 6.61, 5.68], [6.98, 6.25, 10.26], [5.6, 4.04, 3.6], [4.1, 7.51, 5.84], [0.08, 6.65, 2.09], [6.86, 7.51, 7.11], [2.22, 4.21, 1.49], [3.46, 1.43, 7.97], [2.29, 6.89, 9.83], [1.23, 0.66, 6.98], [7.11, 0.14, 1.16], [5.4, 5.89, 2.05], [6.09, 4.51, 2.3], [9.55, 3.61, 4.94], [2.13, 0.78, 8.23], [1.91, 0.33, 5.68], [8.36, 3.48, 5.84], [9.65, 9.12, 1.72], [6.47, 7.0, 2.33], [5.77, 9.12, 10.0], [3.18, 0.77, 5.42], [2.21, 9.79, 8.78], [4.33, 9.65, 2.75], [5.1, 5.54, 6.95], [9.88, 4.36, 10.34], [0.06, 3.67, 2.82], [5.49, 4.85, 4.67], [0.21, 10.04, 7.52], [1.98, 10.22, 2.68], [4.75, 6.01, 0.69], [5.04, 7.41, 4.75], [8.55, 2.49, 2.88], [9.12, 3.75, 3.48], [7.65, 9.27, 4.06], [9.5, 9.39, 6.67], [6.48, 6.16, 6.39], [8.99, 1.28, 3.22], [5.95, 0.56, 1.68], [1.27, 8.95, 7.93], [4.04, 6.59, 6.93], [1.62, 9.53, 10.23], [10.0, 7.92, 2.8], [7.45, 6.98, 1.03], [7.11, 9.72, 10.32]], "H": [[7.5, 10.33, 9.48], [6.29, 7.5, 8.04], [6.53, 1.71, 4.32], [7.88, 2.58, 2.03], [8.69, 3.1, 6.81], [3.25, 9.44, 8.71], [1.59, 1.39, 8.96], [4.17, 1.11, 8.74], [10.2, 0.04, 8.44], [3.32, 2.49, 8.14], [1.76, 4.63, 7.5], [6.48, 8.36, 6.53], [5.97, 1.13, 2.62], [4.63, 6.01, 2.81], [5.91, 3.79, 1.49], [4.81, 0.36, 6.65], [5.73, 8.39, 9.21], [4.61, 7.09, 0.6], [8.97, 3.72, 10.24], [3.86, 0.67, 1.15], [7.73, 6.11, 9.49], [5.28, 3.01, 3.7]], "O": [[8.67, 5.04, 7.97], [0.06, 3.05, 7.83], [5.65, 3.2, 8.19], [3.56, 4.46, 9.2], [2.19, 3.35, 6.2], [0.54, 1.64, 0.81]], "Si": [[2.22, 7.69, 3.96], [8.47, 8.4, 0.31], [7.89, 4.96, 2.76], [0.86, 10.22, 4.17], [2.75, 3.03, 3.07], [8.08, 5.24, 6.45], [5.12, 4.69, 8.65], [0.34, 5.37, 5.56], [8.67, 7.95, 7.61], [0.06, 8.06, 5.77], [0.71, 8.03, 9.5], [2.96, 8.44, 0.51], [0.81, 10.42, 1.19], [0.57, 3.29, 1.06], [5.29, 2.7, 6.62], [9.18, 5.82, 1.08], [3.08, 5.3, 0.17], [8.53, 7.59, 4.04], [8.48, 0.0, 5.41], [7.19, 2.0, 5.61], [10.17, 4.58, 8.48], [0.87, 2.42, 6.53], [1.16, 5.35, 2.69], [3.0, 4.29, 5.05], [3.39, 0.72, 3.52], [8.33, 10.18, 2.5], [2.42, 6.69, 7.87], [5.77, 8.54, 3.47]]}}, "density": {"method": "It's an input.", "g_per_cm3": 2.41}, "pressure": {"method": "The static pressure at that density, in r²SCAN+rVV10 by our DFT code.", "known_error": "It was within 1.5 GPa of VASP's in 19 films. It depends on the quench, and isn't a prediction of a deposited film's stress.", "gpa": -2.1}, "thermal_conductivity": {"method": "Calculated by the harmonic theory of Allen and Feldman, in r²SCAN+rVV10 without spin, by our plane-wave PAW DFT code. That relaxed the cell's atoms again at its volume, to 0.003 eV/Å, and found its force constants by perturbation theory, at 500 eV and the k-point (¼, ¼, ¼). They were interpolated to 4×4×4 wavevectors, with the long-ranged forces of the Born charges. A mode's diffusivity sums its couplings to the others by the heat flux, and we gave that sum's delta function a Gaussian's standard deviation of 2 meV, which is four spacings of the lower half of the modes. The modes have Bose–Einstein statistics, and the structure is frozen at every temperature. Anharmonicity, the long free paths of sound waves, any electrons' heat and a film's interfaces are left out.", "known_error": "It failed its check, and can read far too low. For 17 films of silicon nitride, silicon and carbon at room temperature, it gave a median 0.7 of the measured value, and 0.4 to 1.0 for eight in ten. It told them apart no better than one constant does. Hydrogenated silicon came out at a third of the measured value, and a bulk diamond-like carbon at under a tenth. Three carbon films read 0.8 to 1.5 at room temperature, and 0.4 to 0.9 at 100 K.", "cautions": ["Some of these results are doubtful; see the notes after them."], "at_300_k_w_per_m_k": 0.937, "along_x_y_and_z_at_300_k_w_per_m_k": [0.969, 0.885, 0.957], "by_temperature_w_per_m_k": {"100 K": 0.378, "150 K": 0.592, "200 K": 0.748, "250 K": 0.858, "300 K": 0.937, "400 K": 1.04, "500 K": 1.09, "600 K": 1.13}, "notes_on_the_results": {"cautions": ["In this cell, halving or doubling the Gaussian changes the value at 100 K by 17%."]}}, "dielectric_response": {"method": "Perturbation theory in r²SCAN+rVV10 by our DFT code, on a shifted 2×2×2 mesh, with the ions' part from the harmonic modes at Γ. One soft mode can dominate that part in a cell.", "known_error": "These weren't checked against measurements, and defect levels in a quenched cell's gap can inflate them. In 16 cells the electronic constant was a median 7% above that of a method in VASP, and the static one 11%.", "electronic_dielectric_constant": 6.72, "static_dielectric_constant": 9.69, "mean_born_charges_e": {"C": -0.94, "H": -0.01, "O": -2.33, "Si": 2.55}}, "run_times": ["r²SCAN+rVV10 relaxation, perturbation theory with a field and Allen–Feldman sums in our DFT code (117 atoms): 588 s on 16 vCPUs (AMD EPYC)."]}